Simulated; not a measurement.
{"material": "amorphous Ti₅₇Si₂₉Ta₁₄ oxide", "family": "optical oxide films and glasses", "design": {"base": "Ti", "second": "Ta", "second_percent": 14, "third": "Si", "third_percent": 29, "fourth": null, "fourth_percent": 0}, "nominal_atomic_percent": {"O": 67.43, "Si": 9.45, "Ta": 4.56, "Ti": 18.57}, "method": "One cell of this glass, which learned potentials quenched from the melt and DFT then relaxed. One cell's values scatter about the glass's. Springs kept the hot anions from pairing. So fast a quench leaves more disorder than a real glass has, and the composition may really crystallise or unmix. VASP then calculated the cells in r²SCAN+rVV10 at one k-point, without spin. A cell counts as relaxed if no force is over 0.15 eV/Å. A learned potential proposes how the ions follow a strain or a field, and directions in which it slides are pinned. That can leave one cell's modulus a fifth too high. The moduli are Voigt's averages, an upper bound. Neighbours are counted within 1.32 times the cation's usual distance to its three nearest anions, and their means are over the cations. The mean bond length averages each kind of bond's median. The formation energy is from the elements' crystals and molecules, whose runs had their own cutoff and k-meshes, with no correction. The electrons' responses are plain r²SCAN's. The spectrum is of independent electrons on a finer mesh, with the empty bands raised by HSE06's shift. Tauc's line is fitted where α is 30,000 to 200,000 per cm, and no gap is given where it ends well below the cells' lowest transitions. The index is at 633 nm, from ε∞ in a finite field, with that spectrum's dispersion.", "check_against_measurements": {"summary": "Against measurements on dense films and bulk glasses of oxides and oxynitrides, this method's mean error, and its root-mean-square error in a change, were: density 1% low and 5% (45 cases); Young's modulus 18% low and 21% (29 cases); index 1% high and 3% (34 cases); dielectric constant κ 3% low and 37% (76 cases); Tauc gap 13% low and 23% (31 cases, and 1 with no value). Over amorphous materials of all sorts, they were 1% high and 2% for 50 bond lengths, and 1% high and 13% for 53 coordination numbers. No formation energy or thermal conductivity was compared.", "properties": {"density": {"bar": "met", "least_change_taken_as_resolved": "12%"}, "Young's modulus": {"bar": "missed, with an error in a change of 21% (23% among films), against a bar of 11% and 64% for predicting no change", "least_change_taken_as_resolved": "26%"}, "refractive index": {"bar": "missed, with an error in a change of 4.1% among films, against a bar of 3.5% and 19% for predicting no change", "least_change_taken_as_resolved": "7%"}, "dielectric constant κ": {"bar": "missed, with an error in a change of 37% (45% among films), against a bar of 15% and 90% for predicting no change", "least_change_taken_as_resolved": "57%"}, "Tauc gap": {"bar": "missed, with an error in a change of 23%, against a bar of 9% and 39% for predicting no change", "least_change_taken_as_resolved": "26%"}, "mean bond length": {"bar": "missed, with an error in a change of 2.7% among films, against a bar of 2% and 22% for predicting no change", "least_change_taken_as_resolved": "4%"}, "mean coordination number": {"bar": "missed, with an error in a change of 13% (15% among films), against a bar of 10% and 69% for predicting no change", "least_change_taken_as_resolved": "17%"}}}, "atoms_in_the_cell": {"O": 69, "Si": 9, "Ta": 6, "Ti": 18}, "density_g_per_cm3": 4.077, "youngs_modulus_gpa": 82.853, "mean_coordination": 5.0, "mean_bond_length_angstrom": 1.862, "formation_energy_ev_per_atom": -3.124, "static_dielectric_constant": 14.918, "refractive_index": 2.02, "tauc_gap_ev": 4.237, "bulk_modulus_gpa": 61.193, "shear_modulus_gpa": 32.508, "electronic_dielectric_constant": 3.899, "hse06_gap_between_levels_at_gamma_ev": 4.161, "failures": [], "structure_from_the_learned_potential": {"cubic_cell_side_angstrom": 11.056, "positions_angstrom": {"O": [[5.177, 3.547, 1.576], [9.969, 10.157, 0.969], [2.686, 4.878, 1.882], [7.804, 8.841, 6.508], [2.02, 0.557, 4.686], [1.592, 0.271, 7.212], [8.756, 1.686, 4.725], [1.721, 6.464, 9.843], [5.323, 9.378, 1.83], [3.61, 9.525, 6.332], [8.283, 10.033, 4.277], [2.356, 2.127, 9.452], [6.902, 5.168, 7.859], [7.811, 2.183, 7.237], [9.829, 0.043, 6.635], [3.622, 3.196, 3.657], [4.134, 6.711, 8.869], [1.223, 4.392, 8.18], [9.215, 10.397, 9.435], [9.669, 1.466, 10.932], [9.18, 7.463, 1.26], [0.743, 9.248, 5.168], [9.34, 3.975, 9.751], [8.146, 6.266, 6.118], [0.842, 3.139, 3.221], [2.901, 2.506, 1.022], [0.559, 0.03, 10.069], [4.51, 0.772, 7.542], [3.649, 7.539, 0.744], [10.941, 3.89, 0.772], [5.837, 2.837, 6.177], [5.326, 0.897, 1.149], [10.213, 4.989, 3.189], [6.015, 4.934, 5.139], [2.227, 6.747, 7.181], [8.541, 4.181, 4.693], [6.646, 10.122, 10.78], [6.079, 8.482, 4.557], [6.989, 10.818, 8.228], [10.411, 6.275, 8.588], [9.387, 3.939, 6.956], [4.816, 6.927, 2.954], [10.599, 0.099, 3.648], [6.295, 7.11, 0.852], [4.83, 2.497, 10.247], [0.036, 2.179, 5.426], [0.059, 8.406, 10.422], [7.659, 6.482, 3.479], [7.254, 2.509, 0.2], [1.63, 7.021, 4.086], [3.149, 4.492, 10.357], [10.103, 7.697, 3.955], [3.812, 5.879, 5.14], [6.276, 10.93, 5.609], [8.219, 4.755, 1.172], [10.433, 8.692, 7.704], [2.079, 4.181, 5.474], [2.141, 8.828, 8.65], [4.922, 9.331, 8.925], [7.51, 0.008, 2.048], [0.796, 8.897, 2.452], [10.692, 2.11, 8.216], [3.993, 4.333, 7.414], [10.919, 5.835, 5.677], [5.477, 7.342, 6.751], [7.359, 8.298, 8.901], [0.863, 6.483, 1.276], [3.368, 2.173, 5.829], [9.284, 2.33, 2.367]], "Si": [[6.478, 9.651, 9.265], [3.625, 3.536, 2.088], [5.721, 2.358, 0.554], [7.073, 9.544, 5.211], [6.219, 10.596, 1.216], [0.59, 8.25, 3.895], [5.024, 7.795, 1.587], [3.277, 2.843, 10.526], [10.079, 11.003, 10.66]], "Ta": [[2.856, 5.316, 8.563], [4.245, 3.96, 5.572], [9.05, 3.202, 0.356], [9.295, 6.104, 4.595], [7.411, 4.099, 6.421], [3.716, 8.336, 7.876]], "Ti": [[10.437, 4.531, 8.38], [7.05, 7.08, 7.475], [5.458, 6.735, 4.615], [0.619, 4.73, 2.074], [10.667, 8.444, 1.115], [6.199, 0.988, 7.018], [1.053, 1.115, 8.763], [9.59, 1.934, 6.731], [8.795, 0.411, 3.305], [1.688, 5.982, 5.565], [3.2, 0.263, 6.34], [0.532, 7.746, 8.879], [1.809, 2.479, 4.665], [0.311, 10.987, 5.224], [2.458, 6.228, 0.453], [9.06, 9.738, 7.755], [9.887, 3.042, 3.871], [7.791, 6.412, 1.646]]}}, "structure_relaxed_by_dft": {"cubic_cell_side_angstrom": 11.041, "positions_angstrom": {"O": [[5.166, 3.571, 1.568], [9.932, 10.151, 0.987], [2.681, 4.893, 1.882], [7.784, 8.826, 6.507], [2.015, 0.545, 4.672], [1.586, 0.231, 7.181], [8.766, 1.665, 4.718], [1.698, 6.457, 9.815], [5.303, 9.374, 1.83], [3.605, 9.486, 6.303], [8.295, 9.996, 4.271], [2.356, 2.124, 9.412], [6.894, 5.149, 7.881], [7.801, 2.181, 7.226], [9.817, 0.032, 6.619], [3.603, 3.182, 3.647], [4.124, 6.708, 8.897], [1.211, 4.388, 8.167], [9.21, 10.387, 9.425], [9.698, 1.477, 10.916], [9.15, 7.439, 1.275], [0.765, 9.201, 5.163], [9.346, 3.986, 9.751], [8.128, 6.261, 6.129], [0.819, 3.164, 3.235], [2.887, 2.512, 1.017], [0.582, 0.002, 10.071], [4.502, 0.757, 7.518], [3.618, 7.563, 0.742], [10.942, 3.897, 0.787], [5.834, 2.82, 6.134], [5.311, 0.921, 1.169], [10.171, 4.997, 3.18], [6.014, 4.927, 5.143], [2.275, 6.727, 7.151], [8.537, 4.178, 4.708], [6.622, 10.136, 10.764], [6.056, 8.474, 4.557], [6.997, 10.804, 8.204], [10.368, 6.298, 8.563], [9.386, 3.922, 6.965], [4.825, 6.901, 2.932], [10.604, 0.093, 3.644], [6.271, 7.111, 0.817], [4.825, 2.504, 10.228], [0.048, 2.174, 5.425], [0.03, 8.396, 10.427], [7.631, 6.488, 3.492], [7.254, 2.505, 0.199], [1.624, 6.968, 4.029], [3.131, 4.487, 10.34], [10.096, 7.685, 3.919], [3.807, 5.852, 5.105], [6.279, 10.926, 5.588], [8.204, 4.747, 1.195], [10.429, 8.688, 7.682], [2.071, 4.163, 5.479], [2.125, 8.821, 8.629], [4.915, 9.332, 8.888], [7.489, 0.008, 2.058], [0.821, 8.9, 2.436], [10.687, 2.061, 8.207], [4.004, 4.324, 7.405], [10.91, 5.847, 5.674], [5.46, 7.311, 6.753], [7.349, 8.293, 8.903], [0.856, 6.493, 1.278], [3.349, 2.161, 5.823], [9.266, 2.331, 2.361]], "Si": [[6.468, 9.652, 9.251], [3.613, 3.546, 2.079], [5.716, 2.373, 0.554], [7.069, 9.529, 5.205], [6.195, 10.597, 1.22], [0.605, 8.225, 3.871], [5.007, 7.793, 1.573], [3.266, 2.837, 10.5], [10.078, 10.987, 10.652]], "Ta": [[2.852, 5.308, 8.544], [4.241, 3.948, 5.564], [9.049, 3.197, 0.372], [9.279, 6.101, 4.596], [7.401, 4.089, 6.429], [3.712, 8.309, 7.856]], "Ti": [[10.421, 4.558, 8.375], [7.033, 7.057, 7.491], [5.469, 6.726, 4.596], [0.61, 4.755, 2.091], [10.631, 8.442, 1.137], [6.191, 0.989, 7.003], [1.066, 1.073, 8.745], [9.59, 1.935, 6.725], [8.798, 0.391, 3.294], [1.7, 5.964, 5.539], [3.201, 0.237, 6.307], [0.525, 7.759, 8.877], [1.81, 2.458, 4.66], [0.313, 10.937, 5.23], [2.441, 6.241, 0.444], [9.048, 9.731, 7.743], [9.875, 3.038, 3.864], [7.748, 6.403, 1.651]]}}, "run_times": ["melt and quench on the learned potential PET-MAD-S 1.6 (with VASP's single points, to correct its pressure), 6 runs (98 to 102 atoms): 7,231 to 10,977 s each on 4 vCPUs (AMD EPYC).", "r²SCAN+rVV10 relaxation in VASP, 6 runs (98 to 102 atoms): 1,141 to 6,674 s each on 16 vCPUs (AMD EPYC, Intel Xeon).", "r²SCAN response to a field in VASP, 4 runs (98 to 102 atoms): 1,322 to 2,347 s each on 16 vCPUs (AMD EPYC, Intel Xeon).", "r²SCAN response to a field in VASP (again, by damped steps, as the Born charges had missed their sum rule), 2 runs (101 to 102 atoms): 1,986 to 3,739 s each on 16 vCPUs (AMD EPYC, Intel Xeon).", "r²SCAN+rVV10 force constants in VASP, 4 runs (98 to 102 atoms): 564 to 1,155 s each on 16 vCPUs (AMD EPYC, Intel Xeon).", "r²SCAN+rVV10 elastic constants in VASP, 6 runs (98 to 102 atoms): 942 to 2,955 s each on 16 vCPUs (AMD EPYC, Intel Xeon).", "HSE06 levels in VASP, 4 runs (98 to 102 atoms): 183 to 459 s each on 16 vCPUs (AMD EPYC, Intel Xeon).", "r²SCAN optical spectrum in VASP, 4 runs (98 to 102 atoms): 849 to 1,204 s each on 16 vCPUs (AMD EPYC)."]}